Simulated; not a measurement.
{"formula": "KYO2", "space_group": "R-3m", "property": "surface energy and band edges", "of": {"face": "(1 0 -1 1)", "termination": "half a plane of K, with O at 0.68 Å beneath it as cut"}, "method": {"name": "r²SCAN on a slab, with HSE06 for the band edges that are marked so", "program": "dft", "known_error": "In our tests on ten faces, ionisation energies were on average 0.4 eV off in HSE06 and 0.8 in r²SCAN, and up to 1.1 and 1.7 too low (MgO), and seven faces' affinities 0.3 and 0.4 eV off on average, and up to 0.9 and 1.2; the surface energy is untested."}, "notes": ["The band edges are the crystal's own, and leave out the face's states in the gap.", "The cut leaves half of one plane on each side, and a face that ends in a whole plane can have very different values.", "The cut breaks 13.8 K–O (2.79 Å) and 9.2 Y–O (2.31 Å) bonds per nm², for the two new faces together.", "The slab is bare and stoichiometric. A learned potential (PET-OMat) chose its cut and starting positions, from which r²SCAN relaxed it, with its middle held. A reconstruction may have been missed.", "The remaining notes are on the crystal's structure and ground state.", "The gap in r²SCAN is typically 20 to 30% too narrow, by our tests."], "values": {"surface_energy_J_per_m2": 0.98, "ionisation_energy_eV": 3.85, "electron_affinity_eV": -0.71, "ionisation_energy_hse06_eV": 4.48, "electron_affinity_hse06_eV": -1.14, "filled_surface_states_above_valence_top_eV": 0.35, "tensile_surface_stress_averaged_over_directions_N_per_m": 0.4, "outer_atoms_move_out_from_slab_middle_A": {"K": 0.27}}, "structure": {"cell": {"a": 3.456, "c": 18.581}, "sites": [["K", "3a", 0, 0, 0], ["Y", "3b", 0, 0, 0.5], ["O", "6c", 0, 0, 0.2288]], "relaxed_in": "r²SCAN", "starting_structure": "a calculated one from the Materials Project", "slab": {"atoms": 56, "thickness_A": 20.7, "surface_cell": {"a": 6.51, "b": 6.91, "gamma": 74.6}}}, "ground_state": {"method": "r²SCAN", "program": "dft", "energy_above_hull_meV_per_atom": 0, "magnetic_order": "none"}, "notes_on_the_results": {"notes": ["The slab's lowest empty level lies 1.3 eV below the crystal's conduction band. It isn't counted as a state of the face, since it is bound by under 0.7 eV, if at all, and so probably spreads into the vacuum."]}, "run_times": {"this_property": ["The learned potential PET-OMat, first guess at the structure, which DFT may not use (4 atoms): 8 s on 4 vCPUs (Intel Xeon).", "The learned potential PET-OMat, screening and relaxations of candidate slabs, 3 runs (at most 128 atoms): from 25 s (1 face) to 2.3 min (13 faces) on 16 vCPUs (AMD EPYC), summing to 3.5 min.", "r²SCAN relaxation in a fixed cell, 2 runs (24 atoms, 15 k-points, cell with vacuum, 5 steps): 37 to 39 s each on 4 vCPUs (Intel Xeon Platinum 8488C).", "r²SCAN single point, 4 runs: from 3 s (4 atoms, 180 k-points) to 29 s (24 atoms, 24 k-points, cell with vacuum) on 4 vCPUs, summing to 66 s.", "r²SCAN relaxation in a fixed cell, 4 runs (cell with vacuum): from 9 s (32 atoms, 15 k-points, 2 steps) to 24 s (56 atoms, 9 k-points, 4 steps) on 16 vCPUs (AMD EPYC), summing to 69 s.", "r²SCAN single point, 4 runs (cell with vacuum): from 10 s (32 atoms, 18 k-points) to 25 s (56 atoms, 12 k-points) on 16 vCPUs (AMD EPYC), summing to 71 s.", "r²SCAN single point, 4 runs: from 9 s (8 atoms, 108 k-points) to 30 s (40 atoms, 4 k-points, cell with vacuum) on 4 vCPUs (AMD EPYC), summing to 77 s.", "r²SCAN single point with band energies, 3 runs (cell with vacuum): from 22 s (32 atoms, 18 k-points, bands at 28 k-points) to 54 s (56 atoms, 12 k-points, bands at 20 k-points) on 16 vCPUs (AMD EPYC), summing to 1.7 min.", "r²SCAN single point with band energies, 2 runs (4 atoms, bands at 1 k-point): 4 s (100 k-points) and 5 s (108 k-points) on 4 vCPUs (AMD EPYC).", "HSE06 single point with band energies (4 atoms, 100 k-points, bands at 1 k-point): 6 s on 16 vCPUs (AMD EPYC).", "HSE06 single point, 3 runs (cell with vacuum): from 22 s (24 atoms, 12 k-points) to 34 s (40 atoms, 4 k-points) on 16 vCPUs (AMD EPYC), summing to 83 s.", "Together these used 2.7 vCPU-hours.", "These runs were for 3 cuts of its faces together."]}}